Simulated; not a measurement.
{"step": "Ta((CH3)3CN)(N(CH3)2)3(NH)* → Ta((CH3)3CN)(N(CH3)2)2(NH)* + N(CH3)2*", "face": "ε-TaN(10-11)", "about": "Part of a network of reactions for the thermal atomic layer deposition of TaN on itself. The slab was cut from the crystal at rev-vdW-DF2's lattice (a = 5.210, c = 2.913 Å), and is 9.2 Å thick, with its lowest 58% of atoms held and N outermost. In rev-vdW-DF2 it had the lowest surface energy of 12 endings with the film's own formula, of 4 low-index faces that aren't polar, each in its smallest cell. In rev-vdW-DF2's tests of this slab with Cl, CO and an adatom, a finer k-mesh than the energies' moved an energy of adsorption by up to 0.02 eV (0.7%), a wider cell (where the site was the same) by 0.006 eV (0.3%), and more held layers by 0.03 eV (1.1%), where the percentages are of those energies' mean size. Vibrations are taken on a rigid slab, so by the reduced mass the stretch of a bond to one of its N, other than H's, can be a quarter or more too low. The film is taken to be this form of the crystal, though it may grow in another, or be amorphous.", "method": "Plane-wave PAW DFT in our DFT code. rev-vdW-DF2 made the structures and vibrations, from starts that learned potentials proposed, and r²SCAN+rVV10, optB88-vdW and RPBE are single points on those structures. optB88-vdW is close kin to rev-vdW-DF2, so their agreement shows little, and RPBE has no dispersion, so it binds large fragments too weakly. A star marks what is adsorbed. Each fragment is alone in its cell on a clean face, where a film that grows is crowded and rough. Energies are electronic, with no zero-point energy unless they say so. The slab is Ta84N84, with its lowest 98 atoms held, in a cell of 1.96 nm² by 27.5 Å, with a dipole correction. Its k-mesh is 2×2 shifted for structures and 2×2 shifted for energies, which are extrapolated from a Gaussian smearing of 0.2 eV. Each energy had a search for lower electronic states. rev-vdW-DF2's also tested for a magnet, and the other methods have spin only where it found one. Wavenumbers are with the slab held still, so by the reduced mass the stretch of a bond to one of its atoms is too low, by up to about half where that atom is much the lighter. Reactants and products are each at their lowest found, and apart, from runs that aren't among those timed here. Atoms count as bonded within 1.22 times the sum of their covalent radii plus 0.1 Å, and hollows of different stacking aren't told apart.", "search": "The learned potential PET-MAD began 18 scans and 40 guesses with the bonds half made, and refined the lowest, which it also tried at 24 other places. Another learned potential climbed from 32 copies of the lowest tops. DFT tried 3 of the lowest paths, and a lower one may exist. Moves between sites and conformers are taken to be faster than the step. One calculator jumped between all these structures, which is the likely cause of any warning on its trajectory's energy.", "known_errors": ["Against 15 barriers of small molecules on Ru, Rh, Ir and NiAl, derived from measurements (three are those of functionals that match molecular beams, one of them RPBE), the mean absolute error was 0.41 eV (46% of the mean size) in rev-vdW-DF2, 0.50 (55%) in r²SCAN+rVV10, 0.35 (39%) in optB88-vdW and 0.16 (18%) in RPBE. On average rev-vdW-DF2 put the 7 from the gas 0.56 eV (77%) too low, the 5 splittings on the surface 0.29 eV (31%) too low and the 3 recombinations 0.28 eV (22%) too high. In rev-vdW-DF2, 29 differences between them of over 0.2 eV (0.87 on average) were 58% off, and 86% had the right sign. So rev-vdW-DF2 missed our pass mark (0.2 eV and 25%, with differences under 50% off and 85% right in sign). RPBE met it. Trends between faces are barely tested. No measured case had a halogen, a precursor or a large ligand, or was on Mo or a silicide.", "In all 26 whole reactions that were checked against tabulated enthalpies (of metal halides, carbonyls and RuO₄), all four methods put the way from the gaseous precursor to the film too far uphill, by a mean 1.6 to 1.9 eV a molecule (47% to 57% of the mean size). Their spread doesn't show this error, and how it's shared among the steps is unknown.", "A random 162 steps were searched again on PET-MAD alone, about three times as hard and from another seed. In rev-vdW-DF2 its top was over 0.1 eV lower (about 14% of a typical barrier) in 24, and that much higher in 11. Only 10 of the lower ones were converged saddles that lead to the products, and those were at most 0.5 eV lower.", "As a test of the program alone, VASP made r²SCAN+rVV10 single points on the same structures for 1099 steps of smaller fragments without spin. Its barriers differed from our DFT code's by a mean 0.004 eV (0.6% of their mean size), and by at most 0.03."], "outcome": "The top is a saddle that was converged on DFT's forces, with a negative curvature along its mode. DFT relaxations from its two sides gave the structures before and after it. Those could stop at 0.05 eV/Å, so either may be a shelf and no true minimum.", "top_above_the_reactants_eV": {"rev-vdW-DF2": 0.72, "r²SCAN+rVV10": 0.76, "optB88-vdW": 0.71, "RPBE": 0.76, "range": "0.05 eV, 7% of their mean size (0.05 eV without RPBE)"}, "reaction_energy_eV": {"rev-vdW-DF2": -1.43, "r²SCAN+rVV10": -1.45, "optB88-vdW": -1.45, "RPBE": -1.8, "range": "0.37 eV, 24% of their mean size (0.02 eV without RPBE)", "signs": "agree"}, "rates": {"about": "By transition-state theory, at kT/h over the highest in free energy of the top and the two sides, with no tunnelling, diffusion or count of equivalent paths. Where two fragments meet, a constant is per site, and is to be multiplied by both coverages. The adsorbate's atoms vibrate harmonically on a rigid slab, with imaginary modes and those under 50 cm⁻¹ raised to that, which understates the entropy of what is loosely bound.", "°C": [200, 300, 400], "forward": {"rev-vdW-DF2_zero_point_change_to_the_top_eV": 0.0, "rev-vdW-DF2_prefactor_over_the_top_at_300_°C_per_s": "4.2e+12", "log10_rate_constant_per_s": {"rev-vdW-DF2": [4.9, 6.3, 7.2], "r²SCAN+rVV10": [4.4, 5.9, 6.9], "optB88-vdW": [5.0, 6.4, 7.3], "RPBE": [4.4, 5.9, 6.9], "range": [0.6, 0.5, 0.4], "range_without_RPBE": [0.6, 0.5, 0.4]}}, "backward": {"rev-vdW-DF2_zero_point_change_to_the_top_eV": 0.03, "rev-vdW-DF2_prefactor_over_the_top_at_300_°C_per_s": "2.3e+11", "log10_rate_constant_per_s": {"rev-vdW-DF2": [-11.8, -7.8, -4.9], "r²SCAN+rVV10": [-12.4, -8.3, -5.4], "optB88-vdW": [-11.9, -7.9, -5.0], "RPBE": [-16.2, -11.4, -8.0], "range": [4.4, 3.6, 3.1], "range_without_RPBE": [0.6, 0.5, 0.5]}}}, "in_rev-vdW-DF2": {"apart": {"Ta((CH3)3CN)(N(CH3)2)3(NH)*": "Ta to 1 N and 2 Ta; N to 1 Ta (×2); N to 2 Ta", "Ta((CH3)3CN)(N(CH3)2)2(NH)*": "Ta to 1 N and 2 Ta; H to 1 Ta; N to 1 Ta; N to 2 Ta", "N(CH3)2*": "N to 1 Ta"}, "along_the_path": {"before": {"eV_against_the_top_on_the_structures_mesh": -0.68, "parting_Ta1–N29_Å": 2.25, "bonded": "Ta to 1 N and 2 Ta; N to 1 Ta (×2); H to 1 Ta; N to 2 Ta"}, "top": {"eV_against_the_top_on_the_structures_mesh": 0.0, "parting_Ta1–N29_Å": 2.81, "bonded": "Ta to 1 N and 2 Ta; N to 1 Ta; N to 2 Ta (×2); C to 1 Ta; H to 1 Ta"}, "after": {"eV_against_the_top_on_the_structures_mesh": -0.33, "parting_Ta1–N29_Å": 3.93, "bonded": "Ta to 1 N and 2 Ta; N to 1 Ta (×2); C to 1 Ta; H to 1 Ta; N to 2 Ta"}}, "at_the_top": {"bonds_to_the_slab_Å": {"Ta1–N(s)": [2.09], "Ta1–Ta(s)": [3.01, 3.31], "N20–Ta(s)": [2.29], "N29–Ta(s)": [2.37, 2.58], "C30–Ta(s)": [2.58], "H31–Ta(s)": [2.1], "N43–Ta(s)": [2.11, 2.13]}, "own_bonds_Å": {"C2–C6": 1.54, "C6–C7": 1.54, "C6–C11": 1.54, "Ta1–N15": 1.81, "C6–N15": 1.45, "Ta1–N20": 2.17, "C16–N20": 1.49, "N20–C21": 1.47, "C25–N29": 1.48, "N29–C30": 1.46, "C30–H31": 1.16, "Ta1–N38": 2.02, "C34–N38": 1.46, "N38–C39": 1.46, "Ta1–N43": 2.42}, "bader_charge_e": -1.12, "bader_charges_e": {"Ta1": 2.37, "C2": 0.03, "C6": 0.41, "C7": 0.03, "C11": 0.01, "N15": -1.18, "C16": 0.29, "N20": -1.15, "C21": 0.29, "C25": 0.31, "N29": -1.16, "C30": 0.25, "C34": 0.31, "N38": -1.13, "C39": 0.33, "N43": -1.43}, "work_function_eV": {"clean": 4.27, "with_it": 3.61}, "d_band_centre_of_the_bonded_atoms_when_clean_eV": 0.9, "largest_move_of_a_slab_atom_Å": 0.18, "wavenumbers_cm-1": "139i 35 48 58 69 75 84 103 107 124 136 145 155 184 190 201 209 211 215 220 229 235 249 253 263 276 283 286 294 311 314 322 329 333 360 370 374 405 443 506 510 513 523 536 539 549 561 644 785 796 870 884 888 912 925 952 998 1005 1010 1011 1024 1066 1068 1071 1085 1101 1101 1112 1118 1123 1124 1165 1182 1187 1201 1220 1225 1333 1335 1340 1364 1374 1377 1378 1393 1401 1405 1410 1414 1415 1420 1428 1430 1432 1433 1435 1441 1446 1448 1452 1454 1456 1463 1562 2404 2857 2865 2880 2883 2894 2900 2901 2929 2939 2945 2947 2951 2960 2963 2968 2995 2996 3003 3005 3011 3022 3027 3029 3039 3065 3076 3364", "structure_Å": "Ta1 0.00 0.00 2.04; C2 -1.29 2.95 4.62; H3 -1.93 3.38 5.40; H4 -0.32 2.69 5.07; H5 -1.13 3.72 3.85; C6 -1.96 1.69 4.01; C7 -2.37 0.77 5.18; H8 -3.09 1.29 5.84; H9 -2.84 -0.15 4.82; H10 -1.49 0.49 5.79; C11 -3.21 2.14 3.24; H12 -2.92 2.74 2.36; H13 -3.87 2.75 3.88; H14 -3.79 1.27 2.89; N15 -1.03 1.00 3.14; C16 -1.15 -2.89 2.46; H17 -1.28 -2.77 3.55; H18 -0.13 -3.24 2.28; H19 -1.84 -3.67 2.11; N20 -1.44 -1.61 1.78; C21 -2.85 -1.31 2.09; H22 -3.02 -1.27 3.18; H23 -3.14 -0.34 1.66; H24 -3.51 -2.10 1.68; C25 2.77 2.20 1.94; H26 2.55 2.02 3.01; H27 3.33 3.15 1.84; H28 3.44 1.40 1.59; N29 1.51 2.20 1.16; C30 0.60 3.16 1.78; H31 0.84 4.27 1.55; H32 0.72 3.18 2.88; H33 -0.45 2.97 1.54; C34 2.80 -1.11 2.92; H35 2.93 -2.10 3.40; H36 3.63 -0.47 3.28; H37 2.89 -1.24 1.83; N38 1.51 -0.52 3.28; C39 1.52 -0.22 4.72; H40 0.57 0.21 5.03; H41 1.70 -1.15 5.30; H42 2.34 0.48 4.97; N43 0.93 -1.69 0.58; H44 1.13 -2.43 1.27; Ta(s) 1.50 0.85 -0.79; Ta(s) -0.90 -1.45 -0.44; N(s) -0.40 0.52 0.06; Ta(s) 1.27 4.16 -0.50; Ta(s) 1.94 -2.34 -1.18"}}, "notes": ["Whatever has over nine atoms other than H is in a wider cell than the rest. Each energy is taken against its own cell's clean slab."], "run_times": ["a search for a fragment's poses with the learned potential PET-MAD (212 atoms): 3,004 s on 16 vCPUs (AMD EPYC).", "a search for a step's saddles with the learned potential PET-MAD (212 atoms): 8,806 s on 16 vCPUs (Intel Xeon).", "rev-vdW-DF2 search for a saddle and its ends in our DFT code, with the learned potential PET-MAD choosing the steps, 2 runs (212 atoms): 2,957 to 16,964 s each on 16 vCPUs (AMD EPYC, Intel Xeon).", "rev-vdW-DF2 relaxation of a slab in our DFT code (168 atoms): 202 s on 16 vCPUs (Intel Xeon).", "a run of our DFT code that needed more memory, 2 runs (168 to 212 atoms): 312 to 347 s each on 16 vCPUs (AMD EPYC).", "rev-vdW-DF2 single point on a slab in our DFT code, with a search for lower electronic states, 2 runs (168 to 212 atoms): 890 to 1,763 s each on 32 vCPUs (AMD EPYC, Intel Xeon).", "r²SCAN+rVV10 single point on a slab in our DFT code, with a search for lower electronic states, 2 runs (168 to 212 atoms): 764 to 1,000 s each on 16 vCPUs (Intel Xeon).", "optB88-vdW single point on a slab in our DFT code, with a search for lower electronic states, 2 runs (168 to 212 atoms): 307 to 496 s each on 16 vCPUs (AMD EPYC, Intel Xeon).", "RPBE single point on a slab in our DFT code, with a search for lower electronic states, 2 runs (168 to 212 atoms): 431 to 629 s each on 16 vCPUs (Intel Xeon).", "rev-vdW-DF2 single point on a slab in our DFT code, with a search for lower electronic states (168 atoms): 192 s on 16 vCPUs (AMD EPYC).", "searches for saddles and their ends with a learned potential, and not DFT (212 atoms): 41 s on one shared H100.", "rev-vdW-DF2 force constants of an adsorbate by finite differences in our DFT code, 8 runs (212 atoms): 2,937 to 7,895 s each on 16 vCPUs (AMD EPYC, Intel Xeon)."]}